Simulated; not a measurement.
{"formula": "C16H17NO4", "space_group": "P2_1", "property": "Bader charges", "method": {"name": "r²SCAN+rVV10, with Bader's analysis of the density", "program": "our DFT code", "known_error": "In our tests on over 100 crystals, our DFT code's and VASP's mean charges of an element differed by 0.01 e in the median, and by about 0.3 e at most, in perchlorates, where our DFT code's match a calculation with all the electrons."}, "notes": ["Sites are numbered by element in the order of the structure's list, and are given only where an element's atoms differ by 0.05 e or more.", "A Bader charge is not an oxidation state: in a salt it's usually smaller, and in an alloy it also counts how the atoms share the space.", "Our own script averages the atoms' charges, and gives any maximum of the density on a bond between two like atoms of a non-metal or metalloid to those atoms.", "The remaining notes are on the crystal's structure and ground state.", "In a crystal of molecules, the gap in r²SCAN+rVV10 was typically 35 to 45% narrower than by G₀W₀ in our tests."], "values": {"mean_charges_e": {"C": 0.21, "H": 0.17, "O": -1.26, "N": -1.17}, "charges_of_unlike_sites_e": {"C1": -0.05, "C2": 1.76, "C3": -0.02, "C4": -0.03, "C5": 1.66, "C6": -0.04, "C7": 0.31, "C8": -0.04, "C9": -0.04, "C10": -0.04, "C11": 0.02, "C12": -0.03, "C13": -0.01, "C14": -0.04, "C15": -0.04, "C16": -0.05, "H1": 0.05, "H2": 0.05, "H3": 0.07, "H4": 0.66, "H5": 0.06, "H6": 0.05, "H7": 0.1, "H8": 0.06, "H9": 0.05, "H10": 0.04, "H11": 0.52, "H12": 0.05, "H13": 0.04, "H14": 0.1, "H15": 0.53, "H16": 0.02, "H17": 0.5}, "mean_basin_volumes_Å3": {"C": 9.7, "H": 5.4, "O": 17.7, "N": 13.0}}, "structure": {"cell": {"a": 5.371, "b": 7.103, "c": 17.586, "beta": 92.09}, "sites": [["C", "2a", 0.0349, 0, 0.4619], ["C", "2a", 0.0568, 0.5936, 0.0088], ["C", "2a", 0.0829, 0.4875, 0.6933], ["C", "2a", 0.1409, 0.0688, 0.3325], ["C", "2a", 0.1562, 0.4754, 0.7751], ["C", "2a", 0.1982, 0.0749, 0.4102], ["C", "2a", 0.1865, 0.6448, 0.085], ["C", "2a", 0.1797, 0.5656, 0.2585], ["C", "2a", 0.1886, 0.4195, 0.5642], ["C", "2a", 0.2406, 0.5751, 0.3358], ["C", "2a", 0.2657, 0.4618, 0.1251], ["C", "2a", 0.2474, 0.4136, 0.6415], ["C", "2a", 0.3404, 0.4814, 0.2081], ["C", "2a", 0.3737, 0.9157, 0.6856], ["C", "2a", 0.4348, 0.9078, 0.7631], ["C", "2a", 0.4638, 0.4992, 0.364], ["H", "2a", 0.002, 0.6213, 0.2376], ["H", "2a", 0.0807, 0.0041, 0.5224], ["H", "2a", 0.0565, 0.7237, 0.1189], ["H", "2a", 0.0766, 0.5533, 0.8767], ["H", "2a", 0.1065, 0.3658, 0.1199], ["H", "2a", 0.1137, 0.6428, 0.3738], ["H", "2a", 0.2684, 0.1258, 0.2921], ["H", "2a", 0.1985, 0.8573, 0.6642], ["H", "2a", 0.3727, 0.1374, 0.4299], ["H", "2a", 0.3164, 0.361, 0.5242], ["H", "2a", 0.343, 0.889, 0.0432], ["H", "2a", 0.3072, 0.8429, 0.8018], ["H", "2a", 0.4161, 0.3964, 0.094], ["H", "2a", 0.4194, 0.3515, 0.6632], ["H", "2a", 0.4914, 0.8146, 0.123], ["H", "2a", 0.4882, 1.0073, 0.5756], ["H", "2a", 0.4628, 0.2013, 0.9583], ["O", "2a", 0.0003, 0.5542, 0.8214], ["O", "2a", 0.1969, 0.5744, 0.9534], ["O", "2a", 0.1739, 0.0659, 0.9913], ["O", "2a", 0.3496, 0.3957, 0.7964], ["N", "2a", 0.4043, 0.7694, 0.0724]], "relaxed_in": "r²SCAN+rVV10", "starting_structure": "a measured one from the Crystallography Open Database"}, "ground_state": {"method": "r²SCAN+rVV10", "program": "our DFT code", "energy_above_hull_meV_per_atom": 140, "magnetic_order": "none"}, "notes_on_the_results": {"notes": ["The remaining notes are on the crystal's structure and ground state.", "Its volume ends 7% smaller than in the measured structure from which it began. The calculation leaves out thermal and zero-point expansion."]}, "run_times": {"this_property": ["Our DFT code, r²SCAN+rVV10 single point with Bader charges (76 atoms, 70 k-points): 27 s on 16 vCPUs (AMD EPYC)."]}}